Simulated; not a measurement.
{"series": "H at the O vacancy of amorphous InGaZnO₄ in a stack of amorphous SiO₂ on amorphous InGaZnO₄ (model 2), by its depth at interface 2, amorphous InGaZnO₄ over amorphous SiO₂", "what_changes": "its depth, and with it the local bonds and strain, which differ from site to site", "about": "These values are gathered from the members' own records, and the series may have further members that aren't given here. A pair of members is compared in the methods that have both. The methods disagree on it if two put it in opposite orders, each by more than any stated margin, and it's otherwise too close to tell if one is within that margin. Signs are counted likewise. A percentage is null where the mean size is within the margin. Agreement between methods doesn't show that they're right.", "quantities": [{"quantity": "the binding energy against the free atoms or radicals, in eV, with the Fermi level at mid-gap in amorphous InGaZnO₄", "methods_and_checks": ["Plane-wave PAW DFT, with waves that fade out about a cutoff of 510 eV and end at 561, the one k-point (¼, ¼, ¼) and 0.01 eV of Gaussian smearing. The meta-GGA r²SCAN and the screened hybrid HSE06 each relaxed all the atoms, at a fixed lattice. The learned potential PET-MAD proposed the forms. Each defect is in its lowest held charge, and a group such as OH is whole unless a note says otherwise. A layer's band edges are calculated apart, in the same functional on a k-mesh, and lined up by the potential at its inner atoms. They are the bulk material's, and lack a thin layer's confinement, though a monolayer's are those of the lone sheet. A crystal's have r²SCAN's shift from spin–orbit coupling, which nothing else has, and a glass's lie in the tails of its bands. Against 10 measured activation energies of H₂'s reaction with dangling bonds and of the H's loss, with zero-point terms, HSE06 was 0.35 eV off on average (16% of their size). That missed our marks, but beat predicting no change between like cases. The others' mean misses were: HISS 0.36 eV (17%), r²SCAN 0.39 eV (18%). At the Si and Ge of a channel, its barriers counted from H₂ in the gas were on average 0.33 eV too low (21%), and its energies to free an H atom 0.48 eV too high (18%). Some of the measured barriers count from H₂ dissolved in the oxide, which could move that first error by 0.1 eV (6%) either way. Those are all in Si, SiGe, SiC or SiO₂, and no other material's, passivant's or step's energy was checked. r²SCAN's anharmonic X–H stretches were on average 2.6% from 12 measured ones, some of them on free surfaces. That failed our check, as it did no better between like cases than predicting no change. Against 10 measured levels of dangling bonds at Si and SiC under SiO₂, HSE06 was 0.58 eV off on average (28% of the gap). That failed our check, as it did no better between like cases than predicting no change. On Si its +1/0 levels were on average 0.31 eV too low (28%), and its 0/−1 levels 0.13 eV too high (12%). On SiC those of a C adatom over a second-layer C, which may not be the measured centre, were 2.01 eV too high (62%). Against 46 measured levels of main-group defects in bulk crystals, placed in the middle of such stacks' channels, HSE06 gave a value for 43, and was 0.13 eV off on average (7% of the gap). That missed our marks, but beat predicting no change between like cases. Against 24 measured levels of transition metals placed likewise, HSE06 was 0.18 eV off on average (13% of the gap). That passed our check. Against 9 measured levels in insulators, which are less surely assigned, HSE06 gave a value for 7, and was 0.54 eV off on average (8% of the insulator's calculated gap), mostly too low. That missed our marks, but beat predicting no change between like cases. Against 36 measured valence offsets at insulators, HSE06 was 0.73 eV off on average (36% of their size), mostly too low. That missed our marks, but beat predicting no change between like cases. HSE06's isotropic hyperfine couplings were a median of 22% from 9 measured ones. That missed our marks, but beat predicting no change between like cases. For amorphous SiO₂ on amorphous InGaZnO₄ (model 2), the HSE06 barrier for holes from amorphous InGaZnO₄ into amorphous SiO₂, as a mean over its interfaces, is 0.48 eV (30%) under one laboratory's measurement."], "members": [{"member": "at a depth of 1.3 Å (O227, which was bonded to two In and one Zn)", "note": "At mid-gap HSE06 has the charge +2 when bare, and +3 with the passivant. In HSE06's charge +3 the passivant has left the vacancy's neighbours, and bonds only to O73. That charge's energies and levels are those of the open vacancy with the passivant beside it. In HSE06's charge +2 the passivant has left the vacancy's neighbours, and bonds only to O209. That charge's energies and levels are those of the open vacancy with the passivant beside it. ", "HSE06": 4.33, "HISS": 4.46, "r²SCAN": 3.95}, {"member": "at a depth of 2.1 Å (O68, which was bonded to two In, one Ga and one Zn)", "note": "At mid-gap HSE06 has the charge +2 when bare, and +3 with the passivant. Bare: In HSE06's charge +2 the atoms that have moved or rebonded reach nearly or right across the cell, so that form may need its own periodic images. In HSE06's charge +3 the passivant has left the vacancy's neighbours, and bonds only to O109. That charge's energies and levels are those of the open vacancy with the passivant beside it. ", "HSE06": 3.5, "HISS": 3.56, "r²SCAN": 3.16}, {"member": "at a depth of 3.4 Å (O70, which was bonded to one Ga, one In and one Zn)", "note": "At mid-gap HSE06 has the charge +2 when bare, and +3 with the passivant. In HSE06's charge +3 the passivant has left the vacancy's neighbours, and bonds only to O74. That charge's energies and levels are those of the open vacancy with the passivant beside it. In HSE06's charge +2 the passivant has left the vacancy's neighbours, and bonds only to O219. That charge's energies and levels are those of the open vacancy with the passivant beside it. In HSE06's charge +1 the passivant has left the vacancy's neighbours, and bonds only to O219. That charge's energies and levels are those of the open vacancy with the passivant beside it. Bare: In HSE06's charge +2 the stack has rebonded well beyond the defect, and an atom over 5 Å away has moved by over 1 Å. Its energy and levels include that rearrangement. With the passivant: In HSE06's charge +3, +2 and +1 the stack has rebonded well beyond the defect, and an atom over 5 Å away has moved by over 1 Å. Its energy and levels include that rearrangement."}, {"member": "at a depth of 6.4 Å (O65, which was bonded to two Ga, one In and one Zn)", "note": "At mid-gap HSE06 has the charge +2 when bare, and +3 with the passivant. In HSE06's charge +3 the passivant has left the vacancy's neighbours, and bonds only to O89. That charge's energies and levels are those of the open vacancy with the passivant beside it. Bare: In HSE06's charge +2 the stack has rebonded well beyond the defect, and an atom over 5 Å away has moved by over 1 Å. Its energy and levels include that rearrangement. With the passivant: In charge +1 the atoms ended in different forms in HSE06 and r²SCAN, so part of their difference is one of structure.", "HSE06": 3.86, "HISS": 4.02, "r²SCAN": 3.48}]}, {"quantity": "the energy that passivation takes up, in eV, with atoms exchanged with their elements and the Fermi level at mid-gap in amorphous InGaZnO₄", "methods_and_checks": ["Plane-wave PAW DFT, with waves that fade out about a cutoff of 510 eV and end at 561, the one k-point (¼, ¼, ¼) and 0.01 eV of Gaussian smearing. The meta-GGA r²SCAN and the screened hybrid HSE06 each relaxed all the atoms, at a fixed lattice. The learned potential PET-MAD proposed the forms. Each defect is in its lowest held charge, and a group such as OH is whole unless a note says otherwise. A layer's band edges are calculated apart, in the same functional on a k-mesh, and lined up by the potential at its inner atoms. They are the bulk material's, and lack a thin layer's confinement, though a monolayer's are those of the lone sheet. A crystal's have r²SCAN's shift from spin–orbit coupling, which nothing else has, and a glass's lie in the tails of its bands. Against 10 measured activation energies of H₂'s reaction with dangling bonds and of the H's loss, with zero-point terms, HSE06 was 0.35 eV off on average (16% of their size). That missed our marks, but beat predicting no change between like cases. The others' mean misses were: HISS 0.36 eV (17%), r²SCAN 0.39 eV (18%). At the Si and Ge of a channel, its barriers counted from H₂ in the gas were on average 0.33 eV too low (21%), and its energies to free an H atom 0.48 eV too high (18%). Some of the measured barriers count from H₂ dissolved in the oxide, which could move that first error by 0.1 eV (6%) either way. Those are all in Si, SiGe, SiC or SiO₂, and no other material's, passivant's or step's energy was checked. r²SCAN's anharmonic X–H stretches were on average 2.6% from 12 measured ones, some of them on free surfaces. That failed our check, as it did no better between like cases than predicting no change. Against 10 measured levels of dangling bonds at Si and SiC under SiO₂, HSE06 was 0.58 eV off on average (28% of the gap). That failed our check, as it did no better between like cases than predicting no change. On Si its +1/0 levels were on average 0.31 eV too low (28%), and its 0/−1 levels 0.13 eV too high (12%). On SiC those of a C adatom over a second-layer C, which may not be the measured centre, were 2.01 eV too high (62%). Against 46 measured levels of main-group defects in bulk crystals, placed in the middle of such stacks' channels, HSE06 gave a value for 43, and was 0.13 eV off on average (7% of the gap). That missed our marks, but beat predicting no change between like cases. Against 24 measured levels of transition metals placed likewise, HSE06 was 0.18 eV off on average (13% of the gap). That passed our check. Against 9 measured levels in insulators, which are less surely assigned, HSE06 gave a value for 7, and was 0.54 eV off on average (8% of the insulator's calculated gap), mostly too low. That missed our marks, but beat predicting no change between like cases. Against 36 measured valence offsets at insulators, HSE06 was 0.73 eV off on average (36% of their size), mostly too low. That missed our marks, but beat predicting no change between like cases. HSE06's isotropic hyperfine couplings were a median of 22% from 9 measured ones. That missed our marks, but beat predicting no change between like cases. For amorphous SiO₂ on amorphous InGaZnO₄ (model 2), the HSE06 barrier for holes from amorphous InGaZnO₄ into amorphous SiO₂, as a mean over its interfaces, is 0.48 eV (30%) under one laboratory's measurement."], "members": [{"member": "at a depth of 1.3 Å (O227, which was bonded to two In and one Zn)", "note": "At mid-gap HSE06 has the charge +2 when bare, and +3 with the passivant. In HSE06's charge +3 the passivant has left the vacancy's neighbours, and bonds only to O73. That charge's energies and levels are those of the open vacancy with the passivant beside it. In HSE06's charge +2 the passivant has left the vacancy's neighbours, and bonds only to O209. That charge's energies and levels are those of the open vacancy with the passivant beside it. ", "HISS": -2.2}, {"member": "at a depth of 2.1 Å (O68, which was bonded to two In, one Ga and one Zn)", "note": "At mid-gap HSE06 has the charge +2 when bare, and +3 with the passivant. Bare: In HSE06's charge +2 the atoms that have moved or rebonded reach nearly or right across the cell, so that form may need its own periodic images. In HSE06's charge +3 the passivant has left the vacancy's neighbours, and bonds only to O109. That charge's energies and levels are those of the open vacancy with the passivant beside it. "}, {"member": "at a depth of 3.4 Å (O70, which was bonded to one Ga, one In and one Zn)", "note": "At mid-gap HSE06 has the charge +2 when bare, and +3 with the passivant. In HSE06's charge +3 the passivant has left the vacancy's neighbours, and bonds only to O74. That charge's energies and levels are those of the open vacancy with the passivant beside it. In HSE06's charge +2 the passivant has left the vacancy's neighbours, and bonds only to O219. That charge's energies and levels are those of the open vacancy with the passivant beside it. In HSE06's charge +1 the passivant has left the vacancy's neighbours, and bonds only to O219. That charge's energies and levels are those of the open vacancy with the passivant beside it. Bare: In HSE06's charge +2 the stack has rebonded well beyond the defect, and an atom over 5 Å away has moved by over 1 Å. Its energy and levels include that rearrangement. With the passivant: In HSE06's charge +3, +2 and +1 the stack has rebonded well beyond the defect, and an atom over 5 Å away has moved by over 1 Å. Its energy and levels include that rearrangement."}, {"member": "at a depth of 6.4 Å (O65, which was bonded to two Ga, one In and one Zn)", "note": "At mid-gap HSE06 has the charge +2 when bare, and +3 with the passivant. In HSE06's charge +3 the passivant has left the vacancy's neighbours, and bonds only to O89. That charge's energies and levels are those of the open vacancy with the passivant beside it. Bare: In HSE06's charge +2 the stack has rebonded well beyond the defect, and an atom over 5 Å away has moved by over 1 Å. Its energy and levels include that rearrangement. With the passivant: In charge +1 the atoms ended in different forms in HSE06 and r²SCAN, so part of their difference is one of structure.", "HSE06": -1.6, "HISS": -1.76, "r²SCAN": -1.14}]}, {"quantity": "the level +3/+2 with the passivant, in eV over the valence edge of amorphous InGaZnO₄", "methods_and_checks": ["Plane-wave PAW DFT, with waves that fade out about a cutoff of 510 eV and end at 561, the one k-point (¼, ¼, ¼) and 0.01 eV of Gaussian smearing. The meta-GGA r²SCAN and the screened hybrid HSE06 each relaxed all the atoms, at a fixed lattice. The learned potential PET-MAD proposed the forms. Each defect is in its lowest held charge, and a group such as OH is whole unless a note says otherwise. A layer's band edges are calculated apart, in the same functional on a k-mesh, and lined up by the potential at its inner atoms. They are the bulk material's, and lack a thin layer's confinement, though a monolayer's are those of the lone sheet. A crystal's have r²SCAN's shift from spin–orbit coupling, which nothing else has, and a glass's lie in the tails of its bands. Against 10 measured activation energies of H₂'s reaction with dangling bonds and of the H's loss, with zero-point terms, HSE06 was 0.35 eV off on average (16% of their size). That missed our marks, but beat predicting no change between like cases. The others' mean misses were: HISS 0.36 eV (17%), r²SCAN 0.39 eV (18%). At the Si and Ge of a channel, its barriers counted from H₂ in the gas were on average 0.33 eV too low (21%), and its energies to free an H atom 0.48 eV too high (18%). Some of the measured barriers count from H₂ dissolved in the oxide, which could move that first error by 0.1 eV (6%) either way. Those are all in Si, SiGe, SiC or SiO₂, and no other material's, passivant's or step's energy was checked. r²SCAN's anharmonic X–H stretches were on average 2.6% from 12 measured ones, some of them on free surfaces. That failed our check, as it did no better between like cases than predicting no change. Against 10 measured levels of dangling bonds at Si and SiC under SiO₂, HSE06 was 0.58 eV off on average (28% of the gap). That failed our check, as it did no better between like cases than predicting no change. On Si its +1/0 levels were on average 0.31 eV too low (28%), and its 0/−1 levels 0.13 eV too high (12%). On SiC those of a C adatom over a second-layer C, which may not be the measured centre, were 2.01 eV too high (62%). Against 46 measured levels of main-group defects in bulk crystals, placed in the middle of such stacks' channels, HSE06 gave a value for 43, and was 0.13 eV off on average (7% of the gap). That missed our marks, but beat predicting no change between like cases. Against 24 measured levels of transition metals placed likewise, HSE06 was 0.18 eV off on average (13% of the gap). That passed our check. Against 9 measured levels in insulators, which are less surely assigned, HSE06 gave a value for 7, and was 0.54 eV off on average (8% of the insulator's calculated gap), mostly too low. That missed our marks, but beat predicting no change between like cases. Against 36 measured valence offsets at insulators, HSE06 was 0.73 eV off on average (36% of their size), mostly too low. That missed our marks, but beat predicting no change between like cases. HSE06's isotropic hyperfine couplings were a median of 22% from 9 measured ones. That missed our marks, but beat predicting no change between like cases. For amorphous SiO₂ on amorphous InGaZnO₄ (model 2), the HSE06 barrier for holes from amorphous InGaZnO₄ into amorphous SiO₂, as a mean over its interfaces, is 0.48 eV (30%) under one laboratory's measurement."], "members": [{"member": "at a depth of 1.3 Å (O227, which was bonded to two In and one Zn)", "note": "In HSE06 these two charges are never the lowest together. In HSE06's charge +3 the passivant has left the vacancy's neighbours, and bonds only to O73. That charge's energies and levels are those of the open vacancy with the passivant beside it. In HSE06's charge +2 the passivant has left the vacancy's neighbours, and bonds only to O209. That charge's energies and levels are those of the open vacancy with the passivant beside it. "}, {"member": "at a depth of 3.4 Å (O70, which was bonded to one Ga, one In and one Zn)", "note": "In HSE06 these two charges are never the lowest together. In HSE06's charge +3 the passivant has left the vacancy's neighbours, and bonds only to O74. That charge's energies and levels are those of the open vacancy with the passivant beside it. In HSE06's charge +2 the passivant has left the vacancy's neighbours, and bonds only to O219. That charge's energies and levels are those of the open vacancy with the passivant beside it. In HSE06's charge +1 the passivant has left the vacancy's neighbours, and bonds only to O219. That charge's energies and levels are those of the open vacancy with the passivant beside it. Bare: In HSE06's charge +2 the stack has rebonded well beyond the defect, and an atom over 5 Å away has moved by over 1 Å. Its energy and levels include that rearrangement. With the passivant: In HSE06's charge +3, +2 and +1 the stack has rebonded well beyond the defect, and an atom over 5 Å away has moved by over 1 Å. Its energy and levels include that rearrangement."}]}, {"quantity": "the level +3/+1 with the passivant, in eV over the valence edge of amorphous InGaZnO₄", "methods_and_checks": ["Plane-wave PAW DFT, with waves that fade out about a cutoff of 510 eV and end at 561, the one k-point (¼, ¼, ¼) and 0.01 eV of Gaussian smearing. The meta-GGA r²SCAN and the screened hybrid HSE06 each relaxed all the atoms, at a fixed lattice. The learned potential PET-MAD proposed the forms. Each defect is in its lowest held charge, and a group such as OH is whole unless a note says otherwise. A layer's band edges are calculated apart, in the same functional on a k-mesh, and lined up by the potential at its inner atoms. They are the bulk material's, and lack a thin layer's confinement, though a monolayer's are those of the lone sheet. A crystal's have r²SCAN's shift from spin–orbit coupling, which nothing else has, and a glass's lie in the tails of its bands. Against 10 measured activation energies of H₂'s reaction with dangling bonds and of the H's loss, with zero-point terms, HSE06 was 0.35 eV off on average (16% of their size). That missed our marks, but beat predicting no change between like cases. The others' mean misses were: HISS 0.36 eV (17%), r²SCAN 0.39 eV (18%). At the Si and Ge of a channel, its barriers counted from H₂ in the gas were on average 0.33 eV too low (21%), and its energies to free an H atom 0.48 eV too high (18%). Some of the measured barriers count from H₂ dissolved in the oxide, which could move that first error by 0.1 eV (6%) either way. Those are all in Si, SiGe, SiC or SiO₂, and no other material's, passivant's or step's energy was checked. r²SCAN's anharmonic X–H stretches were on average 2.6% from 12 measured ones, some of them on free surfaces. That failed our check, as it did no better between like cases than predicting no change. Against 10 measured levels of dangling bonds at Si and SiC under SiO₂, HSE06 was 0.58 eV off on average (28% of the gap). That failed our check, as it did no better between like cases than predicting no change. On Si its +1/0 levels were on average 0.31 eV too low (28%), and its 0/−1 levels 0.13 eV too high (12%). On SiC those of a C adatom over a second-layer C, which may not be the measured centre, were 2.01 eV too high (62%). Against 46 measured levels of main-group defects in bulk crystals, placed in the middle of such stacks' channels, HSE06 gave a value for 43, and was 0.13 eV off on average (7% of the gap). That missed our marks, but beat predicting no change between like cases. Against 24 measured levels of transition metals placed likewise, HSE06 was 0.18 eV off on average (13% of the gap). That passed our check. Against 9 measured levels in insulators, which are less surely assigned, HSE06 gave a value for 7, and was 0.54 eV off on average (8% of the insulator's calculated gap), mostly too low. That missed our marks, but beat predicting no change between like cases. Against 36 measured valence offsets at insulators, HSE06 was 0.73 eV off on average (36% of their size), mostly too low. That missed our marks, but beat predicting no change between like cases. HSE06's isotropic hyperfine couplings were a median of 22% from 9 measured ones. That missed our marks, but beat predicting no change between like cases. For amorphous SiO₂ on amorphous InGaZnO₄ (model 2), the HSE06 barrier for holes from amorphous InGaZnO₄ into amorphous SiO₂, as a mean over its interfaces, is 0.48 eV (30%) under one laboratory's measurement."], "members": [{"member": "at a depth of 1.3 Å (O227, which was bonded to two In and one Zn)", "note": "In HSE06's charge +3 the passivant has left the vacancy's neighbours, and bonds only to O73. That charge's energies and levels are those of the open vacancy with the passivant beside it. In HSE06's charge +2 the passivant has left the vacancy's neighbours, and bonds only to O209. That charge's energies and levels are those of the open vacancy with the passivant beside it. ", "HSE06": 2.88, "HISS": 3.43, "TASK": 1.88, "r²SCAN": 1.91}, {"member": "at a depth of 2.1 Å (O68, which was bonded to two In, one Ga and one Zn)", "note": "In HSE06's charge +3 the passivant has left the vacancy's neighbours, and bonds only to O109. That charge's energies and levels are those of the open vacancy with the passivant beside it. ", "HSE06": 2.91, "HISS": 3.45, "TASK": 2.0, "r²SCAN": 1.94}, {"member": "at a depth of 3.4 Å (O70, which was bonded to one Ga, one In and one Zn)", "note": "In HSE06's charge +3 the passivant has left the vacancy's neighbours, and bonds only to O74. That charge's energies and levels are those of the open vacancy with the passivant beside it. In HSE06's charge +2 the passivant has left the vacancy's neighbours, and bonds only to O219. That charge's energies and levels are those of the open vacancy with the passivant beside it. In HSE06's charge +1 the passivant has left the vacancy's neighbours, and bonds only to O219. That charge's energies and levels are those of the open vacancy with the passivant beside it. Bare: In HSE06's charge +2 the stack has rebonded well beyond the defect, and an atom over 5 Å away has moved by over 1 Å. Its energy and levels include that rearrangement. With the passivant: In HSE06's charge +3, +2 and +1 the stack has rebonded well beyond the defect, and an atom over 5 Å away has moved by over 1 Å. Its energy and levels include that rearrangement."}, {"member": "at a depth of 6.4 Å (O65, which was bonded to two Ga, one In and one Zn)", "note": "In HSE06's charge +3 the passivant has left the vacancy's neighbours, and bonds only to O89. That charge's energies and levels are those of the open vacancy with the passivant beside it. Bare: In HSE06's charge +2 the stack has rebonded well beyond the defect, and an atom over 5 Å away has moved by over 1 Å. Its energy and levels include that rearrangement. With the passivant: In charge +1 the atoms ended in different forms in HSE06 and r²SCAN, so part of their difference is one of structure.", "HSE06": 2.93, "HISS": 3.53, "TASK": 1.96, "r²SCAN": 1.95}]}, {"quantity": "the level +2/+1 with the passivant, in eV over the valence edge of amorphous InGaZnO₄", "methods_and_checks": ["Plane-wave PAW DFT, with waves that fade out about a cutoff of 510 eV and end at 561, the one k-point (¼, ¼, ¼) and 0.01 eV of Gaussian smearing. The meta-GGA r²SCAN and the screened hybrid HSE06 each relaxed all the atoms, at a fixed lattice. The learned potential PET-MAD proposed the forms. Each defect is in its lowest held charge, and a group such as OH is whole unless a note says otherwise. A layer's band edges are calculated apart, in the same functional on a k-mesh, and lined up by the potential at its inner atoms. They are the bulk material's, and lack a thin layer's confinement, though a monolayer's are those of the lone sheet. A crystal's have r²SCAN's shift from spin–orbit coupling, which nothing else has, and a glass's lie in the tails of its bands. Against 10 measured activation energies of H₂'s reaction with dangling bonds and of the H's loss, with zero-point terms, HSE06 was 0.35 eV off on average (16% of their size). That missed our marks, but beat predicting no change between like cases. The others' mean misses were: HISS 0.36 eV (17%), r²SCAN 0.39 eV (18%). At the Si and Ge of a channel, its barriers counted from H₂ in the gas were on average 0.33 eV too low (21%), and its energies to free an H atom 0.48 eV too high (18%). Some of the measured barriers count from H₂ dissolved in the oxide, which could move that first error by 0.1 eV (6%) either way. Those are all in Si, SiGe, SiC or SiO₂, and no other material's, passivant's or step's energy was checked. r²SCAN's anharmonic X–H stretches were on average 2.6% from 12 measured ones, some of them on free surfaces. That failed our check, as it did no better between like cases than predicting no change. Against 10 measured levels of dangling bonds at Si and SiC under SiO₂, HSE06 was 0.58 eV off on average (28% of the gap). That failed our check, as it did no better between like cases than predicting no change. On Si its +1/0 levels were on average 0.31 eV too low (28%), and its 0/−1 levels 0.13 eV too high (12%). On SiC those of a C adatom over a second-layer C, which may not be the measured centre, were 2.01 eV too high (62%). Against 46 measured levels of main-group defects in bulk crystals, placed in the middle of such stacks' channels, HSE06 gave a value for 43, and was 0.13 eV off on average (7% of the gap). That missed our marks, but beat predicting no change between like cases. Against 24 measured levels of transition metals placed likewise, HSE06 was 0.18 eV off on average (13% of the gap). That passed our check. Against 9 measured levels in insulators, which are less surely assigned, HSE06 gave a value for 7, and was 0.54 eV off on average (8% of the insulator's calculated gap), mostly too low. That missed our marks, but beat predicting no change between like cases. Against 36 measured valence offsets at insulators, HSE06 was 0.73 eV off on average (36% of their size), mostly too low. That missed our marks, but beat predicting no change between like cases. HSE06's isotropic hyperfine couplings were a median of 22% from 9 measured ones. That missed our marks, but beat predicting no change between like cases. For amorphous SiO₂ on amorphous InGaZnO₄ (model 2), the HSE06 barrier for holes from amorphous InGaZnO₄ into amorphous SiO₂, as a mean over its interfaces, is 0.48 eV (30%) under one laboratory's measurement."], "members": [{"member": "at a depth of 1.3 Å (O227, which was bonded to two In and one Zn)", "note": "In HSE06 these two charges are never the lowest together. In HSE06's charge +3 the passivant has left the vacancy's neighbours, and bonds only to O73. That charge's energies and levels are those of the open vacancy with the passivant beside it. In HSE06's charge +2 the passivant has left the vacancy's neighbours, and bonds only to O209. That charge's energies and levels are those of the open vacancy with the passivant beside it. "}, {"member": "at a depth of 3.4 Å (O70, which was bonded to one Ga, one In and one Zn)", "note": "In HSE06 these two charges are never the lowest together. In HSE06's charge +3 the passivant has left the vacancy's neighbours, and bonds only to O74. That charge's energies and levels are those of the open vacancy with the passivant beside it. In HSE06's charge +2 the passivant has left the vacancy's neighbours, and bonds only to O219. That charge's energies and levels are those of the open vacancy with the passivant beside it. In HSE06's charge +1 the passivant has left the vacancy's neighbours, and bonds only to O219. That charge's energies and levels are those of the open vacancy with the passivant beside it. Bare: In HSE06's charge +2 the stack has rebonded well beyond the defect, and an atom over 5 Å away has moved by over 1 Å. Its energy and levels include that rearrangement. With the passivant: In HSE06's charge +3, +2 and +1 the stack has rebonded well beyond the defect, and an atom over 5 Å away has moved by over 1 Å. Its energy and levels include that rearrangement."}]}]}